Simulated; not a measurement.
{"formula": "CsSm2Ag3Te5", "space_group": "Cmcm", "property": "electric field gradients and quadrupole couplings", "method": {"name": "r²SCAN+rVV10", "program": "our DFT code", "known_error": "In our tests on 74 crystals, 83 quadrupole couplings of various elements lay typically 10% from the measured ones, and within 25% four times in five, though small ones can be far off."}, "notes": ["The gradients are for atoms at rest. Vzz is the tensor's principal value of largest size. A coupling is the size of eQVzz/h, for the isotope's tabulated quadrupole moment Q (Stone, IAEA, INDC(NDS)-0833, 2021). A site's number counts its element's sites in the structure's order.", "Spin–orbit coupling is left out, which can move the gradients at and beside Te. In our tests it moved some heavy elements' by next to nothing, and Bi's in Bi₂Se₃ by over half.", "Any hyperfine field from the 4f moments of Sm is left out.", "The remaining notes are on the crystal's structure and ground state.", "Sm is calculated as trivalent, with its 4f electrons held in the core, so their moment and levels are left out. Its PAW file is pslibrary's, regenerated with an added f projector that was set by agreement with VASP.", "Sm's empty 4f level may really lie below the conduction band, and narrow the gap.", "r²SCAN+rVV10 puts Cu's and Ag's filled d levels too high, so such a compound's gap is typically 0.6 to 1.1 eV too narrow, and can close.", "With spin–orbit coupling a gap in r²SCAN+rVV10 is usually too narrow, so it needn't be nearer the real one than the gap without.", "The ground state's values with spin–orbit coupling are our DFT code's without it, plus the changes that VASP finds in r²SCAN, since our DFT code can't add it with our PAW files that hold 4f electrons in the core."], "caution": "Some of these results are doubtful; see the notes after them.", "structure": {"cell": {"a": 4.576, "b": 16.157, "c": 18.693}, "sites": [["Cs", "4c", 0, 0.058, 0.25], ["Ag", "4c", 0, 0.3405, 0.25], ["Ag", "8f", 0, 0.4153, 0.5295], ["Sm", "8f", 0, 0.1912, 0.5937], ["Te", "4c", 0, 0.7442, 0.25], ["Te", "8f", 0, 0.1736, 0.0727], ["Te", "8f", 0, 0.4395, 0.1204]], "relaxed_in": "r²SCAN+rVV10", "starting_structure": "a measured one from the Crystallography Open Database"}, "values": {"sites": {"Cs": {"Vzz_1e21_V_per_m2": 3.84, "asymmetry": 0.59, "Vzz_axis": "along a", "isotope": "133Cs", "quadrupole_coupling_size_MHz": 0.318, "highest_NQR_line_MHz": 0.066}, "Ag1": {"Vzz_1e21_V_per_m2": -6.81, "asymmetry": 0.38}, "Ag2": {"Vzz_1e21_V_per_m2": 1.29, "asymmetry": 0.09}, "Sm": {"Vzz_1e21_V_per_m2": null}, "Te1": {"Vzz_1e21_V_per_m2": 11.3, "asymmetry": 0.97}, "Te2": {"Vzz_1e21_V_per_m2": -17.5, "asymmetry": 0.65}, "Te3": {"Vzz_1e21_V_per_m2": 27.5, "asymmetry": 0.3}}}, "ground_state": {"method": "r²SCAN+rVV10", "program": "our DFT code", "energy_above_hull_meV_per_atom": 0, "magnetic_order_without_4f_moments": "none"}, "notes_on_the_results": {"notes": ["In 10²¹ V/m², Vzz comes out as −4.68 (asymmetry 0.35) at Sm. That isn't given as a value, since the 4f electrons are frozen as a round shell, which leaves out their own gradient.", "Where the asymmetry is near 1, Vzz's sign and axis say little.", "The remaining notes are on the crystal's structure and ground state.", "The ground state's band edges weren't searched for again with spin–orbit coupling, so its gap with that may be too wide."]}, "run_times": {"this_property": ["Our DFT code, r²SCAN+rVV10 single point with electric field gradients (22 atoms, 54 k-points): 31 s on 16 vCPUs (AMD EPYC)."]}}